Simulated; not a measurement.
{"material": "amorphous Hf₀.₈Ba₀.₂O₁.₈ on InP", "family": "amorphous insulators on silicon, germanium and other cubic channels", "design": {"channel": "InP", "host": "Hf", "guest": "Ba", "share": 0.2, "nitrogen": 0}, "what": "one periodic stack of amorphous Hf₀.₈Ba₀.₂O₁.₈ and InP(001), with two interfaces", "formula": "Ba10Hf40In48O102P40", "method": "A stack is periodic, with two abrupt interfaces on InP(001), and has no native oxide, interlayer, hydrogen or fixed charge. Both of the channel's faces end in In. The insulator has just enough extra anions to take the electrons of the faces' cut bonds. The insulator was melted and quenched between the faces by the learned potential PET-MAD, with every mass set to 25 u, under restraints that keep the channel whole, its back bonds free of anions, the anions apart and the film unpolarised. Then r²SCAN relaxed it for up to about eight steps at one k-point, with the channel's inner planes held, and lined up the two sides by the potentials at their atoms. The insulator's edges are medians over 6 cells of the glass alone, which PET-MAD quenched and r²SCAN relaxed. They are from PBE0 with 1/ε∞ of exact exchange, in one snapshot of PET-MAD's zero-point and 300 K vibrations. The channel's edges are HSE06's at r²SCAN's lattice, with the valence edge raised as spin–orbit coupling raises r²SCAN's. The code is our DFT code, but for the channel's lattice and spin–orbit shift and the glass's ε∞, which are VASP's.", "check_against_measurements": {"summary": "This method failed its check, against internal photoemission from one group on 12 channels and photoemission from seven groups on silicon. Between channels, a change in the insulator's conduction edge over the channel's valence edge was 0.68 eV off (root mean square), where 0.5 was allowed and predicting no change gives 0.70. A change of insulator was 0.69 eV off for electrons, against 0.64, and 0.87 for holes, against 0.92. Without silica, both were about twice as far off as predicting no change. Against internal photoemission, the conduction edges of insulators other than silica lay 0.5 eV too low on silicon, on average, and 0.5 eV too high on germanium. Barriers for holes were 0.7 eV too high on average, and Al₂O₃'s and HfO₂'s on silicon 0.9 to 2.3 eV too high. Nine of the alloy channels weren't compared, SiGe among them. The channel's gap, which the barrier for electrons subtracts, is unchecked, as are the density, the permittivity and the bonds.", "properties": {}}, "caveats": ["The potential feels no long-range field, and it sets where the ions near the interface end up, and so the interface's dipole. Melting eight pairs again in r²SCAN moved their mean barriers by up to 0.7 eV, and the standard errors leave that out.", "A stack has a gap if r²SCAN gives it over 0.3 eV at its one k-point. The others are averaged in, and the mean is unsound if they are the majority.", "By our own rule, a cell is partly crystallised if its cations' strongest Bragg peak is over half a perfect crystal's. Glassy ones have 0.15 to 0.4 of it, and some lie between.", "The hybrid's gaps of these glasses can miss those of real films by about 2 eV either way. Silica's is 9.9 eV against a measured 8.9 (Afanas'ev and Stesmans, 2000)."], "this_stack": {"electron_barrier_ev": 2.961, "hole_barrier_ev": 1.866, "r2scan_gap_at_one_k_point_ev": 1.633}, "mean_of_all_stacks": {"electron_barrier_ev": 2.68, "hole_barrier_ev": 2.147, "percent_with_a_gap": 100.0}, "partly_crystallised": false, "strongest_bragg_peak_of_the_cations": 0.269, "mean_atom_of_the_channel_faces": {"bonds_to_insulator_anions": 2.25, "bonds_to_insulator_cations": 0.125, "bonds_along_the_face": 0.0, "share_with_under_four_bonds": 0.0}, "largest_force_left_ev_angstrom": 0.32, "quench_ps": 13.8, "structure_from_learned_potential": {"lattice_angstrom": [[11.81, 0.0, 0.0], [0.0, 11.81, 0.0], [0.0, 0.0, 33.459]], "sites_fractional": [["In", 0.0396, 0.9992, 0.4598], ["In", 0.2487, 0.257, 0.4317], ["In", 0.0494, 0.5535, 0.4462], ["In", 0.2799, 0.7684, 0.4486], ["In", 0.5212, 0.0204, 0.4318], ["In", 0.7502, 0.2381, 0.4226], ["In", 0.4979, 0.4599, 0.4492], ["In", 0.7818, 0.7759, 0.4299], ["P", 0.1248, 0.397, 0.3959], ["P", 0.3799, 0.1328, 0.392], ["P", 0.1405, 0.8826, 0.4022], ["P", 0.3909, 0.6214, 0.4067], ["P", 0.6274, 0.3851, 0.3945], ["P", 0.8996, 0.112, 0.3961], ["P", 0.6336, 0.8795, 0.3922], ["P", 0.8949, 0.6256, 0.3974], ["In", 0.0045, 0.2557, 0.3532], ["In", 0.2511, 0.001, 0.3527], ["In", 0.0137, 0.7622, 0.3541], ["In", 0.2601, 0.51, 0.3539], ["In", 0.5041, 0.257, 0.3501], ["In", 0.7621, 0.0092, 0.3509], ["In", 0.5, 0.747, 0.3544], ["In", 0.7603, 0.509, 0.3522], ["P", 0.125, 0.125, 0.3088], ["P", 0.375, 0.375, 0.3088], ["P", 0.125, 0.625, 0.3088], ["P", 0.375, 0.875, 0.3088], ["P", 0.625, 0.125, 0.3088], ["P", 0.875, 0.375, 0.3088], ["P", 0.625, 0.625, 0.3088], ["P", 0.875, 0.875, 0.3088], ["In", 0.0, 0.0, 0.2647], ["In", 0.25, 0.25, 0.2647], ["In", 0.0, 0.5, 0.2647], ["In", 0.25, 0.75, 0.2647], ["In", 0.5, 0.0, 0.2647], ["In", 0.75, 0.25, 0.2647], ["In", 0.5, 0.5, 0.2647], ["In", 0.75, 0.75, 0.2647], ["P", 0.125, 0.375, 0.2206], ["P", 0.375, 0.125, 0.2206], ["P", 0.125, 0.875, 0.2206], ["P", 0.375, 0.625, 0.2206], ["P", 0.625, 0.375, 0.2206], ["P", 0.875, 0.125, 0.2206], ["P", 0.625, 0.875, 0.2206], ["P", 0.875, 0.625, 0.2206], ["In", 0.0, 0.25, 0.1765], ["In", 0.25, 0.0, 0.1765], ["In", 0.0, 0.75, 0.1765], ["In", 0.25, 0.5, 0.1765], ["In", 0.5, 0.25, 0.1765], ["In", 0.75, 0.0, 0.1765], ["In", 0.5, 0.75, 0.1765], ["In", 0.75, 0.5, 0.1765], ["P", 0.125, 0.125, 0.1324], ["P", 0.375, 0.375, 0.1324], ["P", 0.125, 0.625, 0.1324], ["P", 0.375, 0.875, 0.1324], ["P", 0.625, 0.125, 0.1324], ["P", 0.875, 0.375, 0.1324], ["P", 0.625, 0.625, 0.1324], ["P", 0.875, 0.875, 0.1324], ["In", 0.002, 0.9975, 0.0864], ["In", 0.2524, 0.2459, 0.0884], ["In", 0.0029, 0.5019, 0.0878], ["In", 0.2496, 0.7516, 0.0831], ["In", 0.4991, 0.9956, 0.0883], ["In", 0.755, 0.2463, 0.0884], ["In", 0.5017, 0.4996, 0.0874], ["In", 0.7556, 0.745, 0.0907], ["P", 0.1337, 0.3781, 0.0443], ["P", 0.3659, 0.1118, 0.0429], ["P", 0.1176, 0.8791, 0.0355], ["P", 0.3904, 0.6294, 0.0383], ["P", 0.6294, 0.3699, 0.0453], ["P", 0.8807, 0.1272, 0.0421], ["P", 0.6334, 0.8696, 0.0481], ["P", 0.8784, 0.6304, 0.0444], ["In", 0.997, 0.2703, 0.0001], ["In", 0.2178, 0.0333, 0.9916], ["In", 0.9684, 0.767, 0.9926], ["In", 0.2961, 0.4635, 0.0036], ["In", 0.5158, 0.2244, 0.0068], ["In", 0.7488, 0.9959, 0.0033], ["In", 0.5518, 0.7343, 0.9965], ["In", 0.7603, 0.496, 0.0032], ["Hf", 0.7292, 0.4597, 0.6496], ["Hf", 0.251, 0.5853, 0.6374], ["Hf", 0.4098, 0.304, 0.5228], ["Ba", 0.3421, 0.4911, 0.8236], ["O", 0.1508, 0.4494, 0.6095], ["Hf", 0.173, 0.4571, 0.7404], ["O", 0.6954, 0.3913, 0.869], ["Hf", 0.04, 0.3833, 0.8433], ["Hf", 0.4587, 0.2965, 0.6327], ["Hf", 0.6818, 0.3527, 0.5593], ["Hf", 0.4101, 0.8917, 0.8237], ["O", 0.2345, 0.2636, 0.8855], ["O", 0.3427, 0.6592, 0.5913], ["O", 0.691, 0.015, 0.9036], ["O", 0.0916, 0.5337, 0.8704], ["O", 0.5053, 0.6643, 0.7386], ["O", 0.7841, 0.7166, 0.5627], ["O", 0.2816, 0.3983, 0.5376], ["Hf", 0.1595, 0.8774, 0.6526], ["Hf", 0.507, 0.6003, 0.609], ["O", 0.6545, 0.1131, 0.4583], ["O", 0.7227, 0.7306, 0.7344], ["O", 0.9755, 0.711, 0.7727], ["Hf", 0.5659, 0.0167, 0.7402], ["O", 0.9729, 0.2386, 0.7587], ["O", 0.8894, 0.8827, 0.4643], ["Hf", 0.1418, 0.7642, 0.5336], ["Ba", 0.5447, 0.1916, 0.8373], ["O", 0.9353, 0.8106, 0.7035], ["O", 0.1984, 0.8567, 0.5862], ["Ba", 0.057, 0.0621, 0.5753], ["Ba", 0.628, 0.9953, 0.5995], ["Hf", 0.0836, 0.137, 0.7276], ["O", 0.5247, 0.7736, 0.6234], ["Hf", 0.7296, 0.4464, 0.816], ["O", 0.9062, 0.4363, 0.8141], ["O", 0.1596, 0.9634, 0.5071], ["Hf", 0.8373, 0.8284, 0.5197], ["O", 0.1926, 0.8264, 0.7112], ["Hf", 0.1287, 0.4425, 0.5497], ["O", 0.3641, 0.0498, 0.8217], ["O", 0.532, 0.8643, 0.9562], ["O", 0.8146, 0.0758, 0.6309], ["Hf", 0.8733, 0.6351, 0.7273], ["O", 0.4902, 0.1255, 0.6366], ["O", 0.5301, 0.8805, 0.7047], ["Hf", 0.0518, 0.8342, 0.7442], ["Hf", 0.9969, 0.2666, 0.4927], ["O", 0.7472, 0.3073, 0.7806], ["O", 0.7424, 0.8464, 0.6542], ["O", 0.0074, 0.637, 0.9544], ["O", 0.1375, 0.7088, 0.6444], ["O", 0.6074, 0.9793, 0.7975], ["O", 0.7539, 0.7918, 0.8897], ["O", 0.7261, 0.017, 0.7178], ["Hf", 0.6268, 0.6667, 0.7827], ["O", 0.4442, 0.4262, 0.8888], ["O", 0.8576, 0.8935, 0.9669], ["O", 0.1683, 0.0462, 0.8745], ["Hf", 0.8775, 0.2245, 0.6494], ["O", 0.1137, 0.1662, 0.9645], ["O", 0.9874, 0.8359, 0.5447], ["O", 0.4047, 0.4672, 0.6269], ["O", 0.0024, 0.9242, 0.6394], ["O", 0.792, 0.3378, 0.6096], ["O", 0.8598, 0.3659, 0.9787], ["Hf", 0.1965, 0.882, 0.8989], ["Hf", 0.1753, 0.3214, 0.6504], ["O", 0.3762, 0.8465, 0.7692], ["Hf", 0.3742, 0.8266, 0.5962], ["O", 0.608, 0.5908, 0.6622], ["O", 0.361, 0.672, 0.6718], ["O", 0.0318, 0.2466, 0.6316], ["O", 0.3981, 0.9271, 0.4608], ["O", 0.5321, 0.1846, 0.7592], ["Ba", 0.6069, 0.5934, 0.8961], ["O", 0.2153, 0.4732, 0.6807], ["O", 0.7683, 0.4613, 0.5272], ["O", 0.6562, 0.5044, 0.5938], ["O", 0.2418, 0.4596, 0.9444], ["O", 0.0496, 0.2853, 0.5475], ["O", 0.5521, 0.4009, 0.5062], ["Hf", 0.3665, 0.2199, 0.7515], ["O", 0.2131, 0.1492, 0.769], ["O", 0.3002, 0.7909, 0.5123], ["O", 0.4631, 0.1737, 0.9173], ["O", 0.374, 0.3413, 0.4631], ["O", 0.2794, 0.8303, 0.8511], ["O", 0.361, 0.2677, 0.814], ["Hf", 0.3453, 0.729, 0.7283], ["O", 0.8271, 0.9494, 0.8439], ["O", 0.3745, 0.261, 0.6888], ["O", 0.0222, 0.8599, 0.898], ["O", 0.329, 0.9253, 0.643], ["Ba", 0.9364, 0.6896, 0.8482], ["O", 0.1344, 0.2935, 0.7084], ["O", 0.713, 0.1885, 0.5485], ["O", 0.2836, 0.9603, 0.9418], ["O", 0.1475, 0.4173, 0.7988], ["Hf", 0.6206, 0.7593, 0.6827], ["O", 0.8257, 0.3454, 0.6894], ["Hf", 0.5342, 0.0115, 0.9295], ["O", 0.7457, 0.6199, 0.8248], ["O", 0.2198, 0.7199, 0.9196], ["O", 0.432, 0.9391, 0.5585], ["Hf", 0.2353, 0.1594, 0.8311], ["O", 0.5998, 0.3527, 0.6594], ["O", 0.2864, 0.2222, 0.6223], ["Hf", 0.3462, 0.0881, 0.6662], ["Hf", 0.8519, 0.9649, 0.677], ["Ba", 0.9334, 0.7108, 0.6173], ["Ba", 0.7799, 0.2553, 0.9203], ["O", 0.4037, 0.3379, 0.9793], ["Hf", 0.8707, 0.9324, 0.9055], ["Hf", 0.6672, 0.8952, 0.8539], ["O", 0.5373, 0.6393, 0.5509], ["O", 0.3664, 0.1425, 0.5131], ["Hf", 0.1374, 0.5819, 0.9245], ["O", 0.943, 0.0927, 0.5065], ["O", 0.1256, 0.6904, 0.4743], ["Hf", 0.3643, 0.3182, 0.9198], ["O", 0.7383, 0.7094, 0.4867], ["O", 0.8392, 0.5826, 0.6707], ["O", 0.0667, 0.2124, 0.838], ["O", 0.7686, 0.5193, 0.7514], ["O", 0.6478, 0.6025, 0.9712], ["O", 0.5133, 0.3011, 0.5739], ["Hf", 0.3308, 0.9748, 0.5119], ["O", 0.5618, 0.7691, 0.8255], ["O", 0.6217, 0.104, 0.9763], ["Hf", 0.0753, 0.1748, 0.9028], ["O", 0.9277, 0.0915, 0.91], ["O", 0.3302, 0.3895, 0.7503], ["O", 0.3985, 0.06, 0.7209], ["O", 0.9922, 0.3227, 0.8997], ["O", 0.2483, 0.611, 0.7523], ["O", 0.1033, 0.6127, 0.5544], ["O", 0.7422, 0.9586, 0.5312], ["O", 0.5695, 0.5099, 0.7982], ["O", 0.935, 0.1139, 0.6937], ["Hf", 0.7706, 0.1076, 0.5034], ["Ba", 0.5191, 0.4488, 0.7223], ["Hf", 0.6903, 0.6082, 0.5338], ["O", 0.046, 0.4348, 0.4917], ["Hf", 0.8801, 0.3715, 0.7475], ["O", 0.1114, 0.1801, 0.4609], ["O", 0.0244, 0.9906, 0.7578], ["O", 0.5082, 0.9442, 0.874], ["Ba", 0.8369, 0.0907, 0.7869], ["O", 0.9939, 0.4998, 0.7327], ["O", 0.1739, 0.0562, 0.6798], ["O", 0.8313, 0.2647, 0.4779]]}, "structure_after_r2scan": {"lattice_angstrom": [[11.81, 0.0, 0.0], [0.0, 11.81, 0.0], [0.0, 0.0, 33.459]], "sites_fractional": [["In", 0.0179, 0.9987, 0.4594], ["In", 0.2384, 0.2509, 0.4347], ["In", 0.0452, 0.5493, 0.4468], ["In", 0.2723, 0.7672, 0.4528], ["In", 0.5088, 0.0126, 0.4333], ["In", 0.7406, 0.2336, 0.4233], ["In", 0.4887, 0.4584, 0.4496], ["In", 0.7715, 0.7686, 0.4308], ["P", 0.122, 0.3947, 0.3965], ["P", 0.3723, 0.1307, 0.3937], ["P", 0.1338, 0.8809, 0.404], ["P", 0.3853, 0.6228, 0.4084], ["P", 0.6209, 0.3835, 0.3951], ["P", 0.8933, 0.11, 0.3968], ["P", 0.6263, 0.8771, 0.393], ["P", 0.8906, 0.6232, 0.3982], ["In", 0.0017, 0.2534, 0.3538], ["In", 0.2462, 0.9966, 0.3535], ["In", 0.0115, 0.7602, 0.355], ["In", 0.2581, 0.5082, 0.3546], ["In", 0.4996, 0.2529, 0.3509], ["In", 0.7573, 0.0047, 0.3514], ["In", 0.4958, 0.7439, 0.3545], ["In", 0.7571, 0.5058, 0.3526], ["P", 0.125, 0.125, 0.3088], ["P", 0.375, 0.375, 0.3088], ["P", 0.125, 0.625, 0.3088], ["P", 0.375, 0.875, 0.3088], ["P", 0.625, 0.125, 0.3088], ["P", 0.875, 0.375, 0.3088], ["P", 0.625, 0.625, 0.3088], ["P", 0.875, 0.875, 0.3088], ["In", 0.0, 0.0, 0.2647], ["In", 0.25, 0.25, 0.2647], ["In", 0.0, 0.5, 0.2647], ["In", 0.25, 0.75, 0.2647], ["In", 0.5, 0.0, 0.2647], ["In", 0.75, 0.25, 0.2647], ["In", 0.5, 0.5, 0.2647], ["In", 0.75, 0.75, 0.2647], ["P", 0.125, 0.375, 0.2206], ["P", 0.375, 0.125, 0.2206], ["P", 0.125, 0.875, 0.2206], ["P", 0.375, 0.625, 0.2206], ["P", 0.625, 0.375, 0.2206], ["P", 0.875, 0.125, 0.2206], ["P", 0.625, 0.875, 0.2206], ["P", 0.875, 0.625, 0.2206], ["In", 0.0, 0.25, 0.1765], ["In", 0.25, 0.0, 0.1765], ["In", 0.0, 0.75, 0.1765], ["In", 0.25, 0.5, 0.1765], ["In", 0.5, 0.25, 0.1765], ["In", 0.75, 0.0, 0.1765], ["In", 0.5, 0.75, 0.1765], ["In", 0.75, 0.5, 0.1765], ["P", 0.125, 0.125, 0.1324], ["P", 0.375, 0.375, 0.1324], ["P", 0.125, 0.625, 0.1324], ["P", 0.375, 0.875, 0.1324], ["P", 0.625, 0.125, 0.1324], ["P", 0.875, 0.375, 0.1324], ["P", 0.625, 0.625, 0.1324], ["P", 0.875, 0.875, 0.1324], ["In", 0.0001, 0.9978, 0.0868], ["In", 0.2518, 0.2458, 0.0877], ["In", 0.9999, 0.5027, 0.0885], ["In", 0.2461, 0.7533, 0.0837], ["In", 0.4949, 0.9991, 0.0877], ["In", 0.75, 0.2496, 0.0873], ["In", 0.5004, 0.4984, 0.0863], ["In", 0.7529, 0.7471, 0.0915], ["P", 0.1256, 0.3767, 0.0455], ["P", 0.3586, 0.1087, 0.0412], ["P", 0.1071, 0.8716, 0.0368], ["P", 0.3834, 0.6308, 0.0394], ["P", 0.618, 0.3625, 0.0429], ["P", 0.8795, 0.1286, 0.0432], ["P", 0.6296, 0.8703, 0.0494], ["P", 0.8703, 0.6265, 0.0464], ["In", 0.9903, 0.2726, 0.9991], ["In", 0.2018, 0.0271, 0.9932], ["In", 0.9541, 0.7602, 0.9934], ["In", 0.282, 0.4688, 0.0051], ["In", 0.501, 0.2189, 0.9996], ["In", 0.7483, 0.9958, 0.0057], ["In", 0.5462, 0.7334, 0.9992], ["In", 0.7523, 0.4946, 0.004], ["Hf", 0.6925, 0.4529, 0.652], ["Hf", 0.2231, 0.5829, 0.6419], ["Hf", 0.3869, 0.309, 0.5231], ["Ba", 0.3168, 0.4822, 0.8229], ["O", 0.1222, 0.4482, 0.6118], ["Hf", 0.134, 0.4581, 0.7433], ["O", 0.6594, 0.3677, 0.8725], ["Hf", 0.0082, 0.3728, 0.8455], ["Hf", 0.4264, 0.2928, 0.6332], ["Hf", 0.6553, 0.3523, 0.5603], ["Hf", 0.3902, 0.8791, 0.8285], ["O", 0.2209, 0.2347, 0.8891], ["O", 0.3098, 0.6564, 0.5946], ["O", 0.6752, 0.0068, 0.9043], ["O", 0.055, 0.5221, 0.8735], ["O", 0.4429, 0.6507, 0.758], ["O", 0.7552, 0.717, 0.5639], ["O", 0.2609, 0.403, 0.5398], ["Hf", 0.1291, 0.8749, 0.6548], ["Hf", 0.4754, 0.5999, 0.6075], ["O", 0.6415, 0.1098, 0.4584], ["O", 0.673, 0.711, 0.7331], ["O", 0.9317, 0.7042, 0.7741], ["Hf", 0.5139, 0.9878, 0.7436], ["O", 0.9379, 0.2277, 0.7615], ["O", 0.8726, 0.8782, 0.4658], ["Hf", 0.1143, 0.765, 0.5347], ["Ba", 0.5138, 0.1797, 0.8374], ["O", 0.8935, 0.8019, 0.7049], ["O", 0.1612, 0.8537, 0.5882], ["Ba", 0.025, 0.0608, 0.5796], ["Ba", 0.5973, 0.997, 0.5981], ["Hf", 0.0488, 0.1301, 0.7295], ["O", 0.488, 0.7734, 0.6216], ["Hf", 0.6923, 0.4261, 0.82], ["O", 0.8707, 0.4201, 0.8173], ["O", 0.1368, 0.9563, 0.506], ["Hf", 0.8112, 0.8264, 0.5207], ["O", 0.1582, 0.8282, 0.7138], ["Hf", 0.1063, 0.4433, 0.552], ["O", 0.3392, 0.0362, 0.8299], ["O", 0.5119, 0.8654, 0.9612], ["O", 0.7822, 0.072, 0.6324], ["Hf", 0.8335, 0.6256, 0.729], ["O", 0.4572, 0.1234, 0.6359], ["O", 0.4767, 0.8465, 0.7067], ["Hf", 0.0131, 0.8239, 0.7449], ["Hf", 0.9811, 0.265, 0.4947], ["O", 0.714, 0.2898, 0.7835], ["O", 0.7096, 0.8444, 0.6506], ["O", 0.9777, 0.621, 0.9578], ["O", 0.1087, 0.7054, 0.6478], ["O", 0.576, 0.9634, 0.8006], ["O", 0.7275, 0.7813, 0.893], ["O", 0.675, 0.9889, 0.7179], ["Hf", 0.5931, 0.6435, 0.7856], ["O", 0.4109, 0.4142, 0.8901], ["O", 0.8431, 0.8846, 0.9684], ["O", 0.1334, 0.0258, 0.8735], ["Hf", 0.8421, 0.22, 0.6528], ["O", 0.1009, 0.161, 0.9659], ["O", 0.96, 0.8341, 0.546], ["O", 0.3753, 0.4664, 0.6291], ["O", 0.9687, 0.9173, 0.6425], ["O", 0.7562, 0.3315, 0.6128], ["O", 0.8495, 0.3633, 0.9798], ["Hf", 0.1664, 0.8649, 0.899], ["Hf", 0.1412, 0.3174, 0.6529], ["O", 0.3617, 0.8664, 0.771], ["Hf", 0.3373, 0.8263, 0.5915], ["O", 0.5735, 0.5919, 0.6615], ["O", 0.3321, 0.6591, 0.6796], ["O", 0.9956, 0.2433, 0.6345], ["O", 0.3833, 0.9219, 0.464], ["O", 0.4918, 0.1564, 0.7618], ["Ba", 0.5776, 0.5844, 0.8989], ["O", 0.1838, 0.4672, 0.6836], ["O", 0.7486, 0.4605, 0.5305], ["O", 0.6257, 0.5012, 0.5948], ["O", 0.2137, 0.4447, 0.947], ["O", 0.0298, 0.2856, 0.5498], ["O", 0.5345, 0.4016, 0.5081], ["Hf", 0.3324, 0.2109, 0.7514], ["O", 0.1827, 0.134, 0.7693], ["O", 0.2832, 0.796, 0.5225], ["O", 0.4446, 0.1695, 0.9327], ["O", 0.3577, 0.3497, 0.4639], ["O", 0.2598, 0.8095, 0.8535], ["O", 0.3294, 0.2541, 0.8133], ["Hf", 0.315, 0.7386, 0.7329], ["O", 0.8021, 0.9349, 0.8441], ["O", 0.3395, 0.2566, 0.6888], ["O", 0.9934, 0.8381, 0.898], ["O", 0.2961, 0.9208, 0.6414], ["Ba", 0.9009, 0.6733, 0.8493], ["O", 0.097, 0.2876, 0.7105], ["O", 0.6878, 0.1886, 0.549], ["O", 0.2431, 0.9439, 0.9428], ["O", 0.1119, 0.4166, 0.8014], ["Hf", 0.5897, 0.7584, 0.6787], ["O", 0.7894, 0.3397, 0.6925], ["Hf", 0.524, 0.0065, 0.9329], ["O", 0.7045, 0.5982, 0.8318], ["O", 0.1879, 0.7035, 0.9223], ["O", 0.3988, 0.9565, 0.5605], ["Hf", 0.2087, 0.143, 0.832], ["O", 0.561, 0.3515, 0.6629], ["O", 0.2511, 0.2205, 0.6227], ["Hf", 0.3111, 0.0837, 0.6643], ["Hf", 0.8161, 0.9571, 0.6774], ["Ba", 0.906, 0.7015, 0.6188], ["Ba", 0.7618, 0.2426, 0.9237], ["O", 0.3908, 0.3488, 0.9818], ["Hf", 0.8477, 0.9199, 0.9061], ["Hf", 0.6428, 0.883, 0.8561], ["O", 0.5099, 0.6374, 0.5499], ["O", 0.3383, 0.1501, 0.5094], ["Hf", 0.106, 0.566, 0.927], ["O", 0.9242, 0.0929, 0.5086], ["O", 0.1201, 0.6879, 0.4759], ["Hf", 0.3341, 0.3141, 0.9243], ["O", 0.7179, 0.705, 0.4872], ["O", 0.8041, 0.5747, 0.6719], ["O", 0.0456, 0.2051, 0.8409], ["O", 0.7348, 0.5133, 0.7572], ["O", 0.6372, 0.601, 0.973], ["O", 0.4851, 0.3, 0.5747], ["Hf", 0.3061, 0.9821, 0.5119], ["O", 0.5365, 0.7543, 0.83], ["O", 0.624, 0.0973, 0.977], ["Hf", 0.0555, 0.1592, 0.9043], ["O", 0.9087, 0.0765, 0.9139], ["O", 0.2875, 0.3806, 0.7523], ["O", 0.3604, 0.0502, 0.7182], ["O", 0.9738, 0.3089, 0.9033], ["O", 0.2034, 0.6162, 0.7531], ["O", 0.0731, 0.6129, 0.5548], ["O", 0.7199, 0.9596, 0.5313], ["O", 0.5376, 0.4847, 0.7995], ["O", 0.893, 0.1054, 0.6971], ["Hf", 0.752, 0.1092, 0.5048], ["Ba", 0.4437, 0.4699, 0.7147], ["Hf", 0.6658, 0.6059, 0.5348], ["O", 0.0328, 0.4317, 0.4924], ["Hf", 0.8436, 0.3608, 0.7513], ["O", 0.0956, 0.1799, 0.4625], ["O", 0.9883, 0.9799, 0.758], ["O", 0.4869, 0.9372, 0.8785], ["Ba", 0.7932, 0.0726, 0.7837], ["O", 0.9554, 0.4915, 0.7353], ["O", 0.1383, 0.0549, 0.679], ["O", 0.8158, 0.2652, 0.4791]]}, "definitions": "The barrier for holes is the channel's valence edge less the insulator's, and that for electrons is the insulator's conduction edge less the channel's. By our own rule, the glass's valence edge passes over one filled level for every 20 anions, which in oxides usually puts it 0.2 to 0.7 eV under the highest, and with nitrogen can put it further. Its conduction edge passes over up to as many empty levels that are spread over fewer than ten atoms.", "run_times": ["r²SCAN and HSE06 on the channel's crystal in our DFT code (8 atoms): 28 s on 16 vCPUs (AMD EPYC).", "melt, quench and vibrations of the glass with PET-MAD, 6 runs (98 atoms): 853 to 956 s each on 4 vCPUs (Intel Xeon).", "r²SCAN relaxation of the glass in our DFT code, 6 runs (98 atoms): 169 to 1,075 s each on 16 vCPUs (AMD EPYC, Intel Xeon).", "levels of the glass in our DFT code, once with HSE06 and twice with dielectric-dependent PBE0, 6 runs (98 atoms): 490 to 875 s each on 16 vCPUs (AMD EPYC, Intel Xeon).", "melt and quench of the insulator on the channel with PET-MAD, 10 runs (240 atoms): 676 to 1,256 s each on 16 vCPUs (AMD EPYC, Intel Xeon).", "r²SCAN relaxation of the stack in our DFT code, 10 runs (240 atoms): 362 to 948 s each on 16 vCPUs (AMD EPYC, Intel Xeon)."]}